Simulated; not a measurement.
{"property": "capture of carriers at a defect's level", "host": "monoclinic HfO₂", "formula": "HfO2", "space_group": "P2_1/c", "defect": "S on a site of O next to a vacancy of O", "symbol": "S_O–v_O", "level": "(+1/0)", "lies_on": "site 2 of O's 2 kinds (3 Hf at a mean 2.08 Å in the crystal) and site 2 of O's 2 kinds (3 Hf at a mean 2.08 Å in the crystal)", "series": ["Capture at the levels of S_O–v_O in monoclinic HfO₂", "Capture at the (+1/0) level of S_O in monoclinic HfO₂, alone and with a neighbouring defect", "Capture at the (+1/0) level of v_O in monoclinic HfO₂, alone and with a neighbouring defect"], "method": "Every value is calculated by DFT, and not measured, in our plane-wave PAW DFT code. Each is under its method's name: the screened hybrid HSE06; DD-r²SCAN, which is r²SCAN with a share of 1/ε∞ = 0.22 of unscreened exact exchange; the middle-range hybrid HISS; or plain r²SCAN, whose gap is too narrow. The cell has 144 sites, on r²SCAN's lattice, with one mean-value k-point and smooth cutoffs centred on 510 eV (HSE06 and HISS) and 540 eV (DD-r²SCAN and r²SCAN). Each charge's start came from a search of many sites, shapes and spins in r²SCAN and HSE06, on an earlier build. HSE06 relaxed those starts. To find two states that a downhill path joins, one charge's structure is then given the other charge and relaxed. Each method relaxed both states at those spins, and followed each along the line through the minima, with closed shells kept unpolarised. Lower electronic states were searched for at both minima's structures, and not at the other points. The points take a looser SCF tolerance than the default, which moved a test's energy by under 0.2 meV. Where the carrier leaves its orbital on the defect, the difference of the two curves is extended as a straight line. Levels have Kumagai and Oba's correction (Phys. Rev. B 89, 195205), and count from that method's own band edges. The ions beyond the cell are added, as a second vibration that a point charge displaces, to the relaxation energies, Huang–Rhys factors, light, barriers and cross-sections. Cross-sections follow Alkauskas, Yan and Van de Walle (Phys. Rev. B 90, 075202), on each method's anharmonic curves. All take HSE06's electron–phonon coupling with the bands within 26 meV of the edge, uncorrected for the cell's charge, and a point charge's Sommerfeld factor at HSE06's harmonic mean mass. That analysis is by our own code. There is no spin–orbit coupling, dispersion term, vibrational entropy or narrowing of the gap by vibrations.", "lab_check": {"result": "This kind missed most of the marks that were set before it was compared with measurements. Only its levels passed. The figures are HSE06's, mostly for Si, Ge and GaN, and no gate oxide or silicon nitride was checked.", "levels": "Passed in HSE06 and DD-r²SCAN, and missed in the other two. 55 of 57 were found, and missed by 0.13 eV on average (10% of the gap), and by up to 0.67. DD-r²SCAN's missed by 0.13, HISS's by 0.18 and r²SCAN's by 0.28. Differences within a host missed by 0.14 eV, which is 90% of their mean size, though those over 0.2 eV had the right sign in 93% of pairs. The only three in oxides (Ga₂O₃ and ZnO) were all about 0.4 eV too shallow (34 to 71% of their depth). HSE06's gaps of GaN and AlN are 8% too narrow, and the other hybrids' 5 to 16% too wide. Oxides' gaps may be further off.", "relaxation_energies": "Missed. 20 were too large by 0.17 eV on average (53% of the measured mean), as an offset and not a factor, and the other hybrids' were larger still. In GaN about 0.07 eV of that comes from how the measured ones are defined. Changes within a host were good to 28%, and those over 0.1 eV had the right sign in 96% of pairs. Ten phonon energies were 37% too low, largely as they leave out the ions beyond the cell.", "light": "Missed. All 16 energies were too low, by 0.45 eV on average (17%; DD-r²SCAN's missed by 12% and HISS's by 11%) and by up to 1.3 in ZnO, though changes over 0.2 eV within a host all had the right sign. Ten widths in GaN were within 11% on average, but their order was unreliable.", "cross_sections": "Missed badly. 30 of 44 got a value. The 16 that release under three times their relaxation energy were off by a median factor of 10, and by up to 10⁵. The other 14 were off by a median factor of about 6,000, and by up to 10¹⁰ or more, nearly all too low, as were all 7 at attractive centres.", "barriers": "Missed. The cross-sections' own had a value for only 11, which missed by 0.02 eV on average, or as much as their size. Of the 16 classical barriers on the curves, 8 were under 0.1 eV, and the rest were 0.12 to 2.3 eV. So a high barrier or a small cross-section here doesn't show that the real capture is slow."}, "known_error": "A random sample, of 69 levels of 25 defects, was repeated in HSE06 in a cell about twice as large, at one k-point. In gaps over 2 eV the levels moved by 0.3% of the gap on average, the relaxation energies by 1.5% of their mean and the barriers by 5% of theirs. In narrower gaps those were 1.3%, 7% and 27%, the last mostly in a few cases. Cross-sections typically moved under twofold, but at worst by over 10⁵ (in Ge). By the later, fuller set of those repeats, about one in nine distances between the minima, and one in seven Huang–Rhys factors, moved by 10% or more. Searching 26 crossings in all coordinates changed their barriers by about 20% of their mean, and lowered 5 by over 0.1 eV. In a small cell, VASP's HSE06 repeated 172 sums of the two relaxation energies to 0.3% of their mean in the wider gaps, and to 0.5% in the narrower. In one more it ended in another electronic state, and was 55% higher. A barrier that rests on an extended curve is rough. Searching 61 defects again, with three times the random moves, found a lower state at 7 of their 183 stable charges (4%).", "definitions": "Q is the mass-weighted distance along the straight line from the higher charge's minimum (x = 0) to the lower's (x = 1). A charge's relaxation energy is its energy at the other's structure above its own minimum. Its phonon energy is from the cell's curvature along Q about that minimum, and its Huang–Rhys factor counts the phonons in its relaxation. A barrier on the curves is the least classical energy at which the two states meet, with the carrier at its band's edge. Tunnelling or a crossing off the line can make a real activation energy far lower, and a repulsive centre's field adds to it. Marcus's is (released − λ)²/4λ, for the mean relaxation energy λ, where the two are within twofold. A capture is inverted if it releases more than the final charge's relaxation energy. Light's energies are vertical ones, between the level and that band's edge. They're given where they lie in the gap and both charges keep the carrier on the defect, and don't show that it glows. A width is at half height, for a Gaussian. It takes one vibration along the line for all those in the cell, and so is narrower than they would give wherever soft and stiff ones both take part. A cross-section is for direct capture by many phonons alone, into one final structure, and is the coefficient over √(3kT/m), with the density-of-states mass. It leaves out capture through excited or hydrogen-like states, other vibrations, Auger capture and light, so a real one can be far larger. The carrier is taken to be in its band, though many oxides trap holes by themselves. A host's atom between the sites, with an empty site beside it, has sometimes just swung aside by about 1 Å, with its bonds whole. A small v is a vacancy.", "notes_with_values_in_HSE06_unless_they_name_another_method": ["In this host HSE06 traps a hole with no defect, about 0.11 eV from its band's edge. So a defect binds one only by as much as its level is deeper than that.", "Some of these results are doubtful; see the notes after them."], "band_gap_eV": {"HSE06": 5.72, "DD-r²SCAN": 6.58, "HISS": 6.58, "r²SCAN": 4.59}, "level_above_valence_band_eV": {"HSE06": 4.47, "DD-r²SCAN": 4.99, "HISS": 5.13, "r²SCAN": 3.72}, "distance_between_the_minima_u½Å": {"HSE06": 3.35, "DD-r²SCAN": 3.38, "HISS": 3.46, "r²SCAN": 3.18}, "longest_move_of_an_atom_Å": {"HSE06": 0.15, "DD-r²SCAN": 0.16, "HISS": 0.16, "r²SCAN": 0.14}, "part_of_each_relaxation_energy_from_ions_beyond_the_cell_eV": 0.28, "states": [{"charge": 1, "net_spin_μB": 1, "structure_in_HSE06": "One S lies 0.95 Å from a 3-fold site of O, with 4 Hf at 2.37 to 2.93 Å and 7 O at 2.75 to 3.07 Å. A 3-fold site of O is empty, 2.14 Å from the S.", "relaxation_energy_eV": {"HSE06": 0.93, "DD-r²SCAN": 0.96, "HISS": 1.01, "r²SCAN": 0.86}, "phonon_energy_meV": {"HSE06": 22, "DD-r²SCAN": 22, "HISS": 23, "r²SCAN": 22}, "Huang_Rhys_factor": {"HSE06": 33.0, "DD-r²SCAN": 34.0, "HISS": 35.0, "r²SCAN": 30.0}}, {"charge": 0, "net_spin_μB": 0, "structure_in_HSE06": "One S lies 0.85 Å from a 3-fold site of O, with 5 Hf at 2.36 to 3.15 Å and 7 O at 2.72 to 3.05 Å. A 3-fold site of O is empty, 2.26 Å from the S. Only an atom's twelve nearest neighbours are counted, and others may be as near as the last.", "relaxation_energy_eV": {"HSE06": 0.85, "DD-r²SCAN": 0.88, "HISS": 0.93, "r²SCAN": 0.77}, "phonon_energy_meV": {"HSE06": 21, "DD-r²SCAN": 21, "HISS": 22, "r²SCAN": 21}, "Huang_Rhys_factor": {"HSE06": 30.0, "DD-r²SCAN": 31.0, "HISS": 33.0, "r²SCAN": 27.0}}], "electron_capture": {"reaction": "S_O–v_O(+1) + e⁻ → S_O–v_O(0)", "centre": "attractive", "energy_released_eV": {"HSE06": 1.25, "DD-r²SCAN": 1.59, "HISS": 1.44, "r²SCAN": 0.87}, "barrier_on_the_curves_eV": {"HSE06": 0.05, "HISS": 0.09, "r²SCAN": 0.0}, "Marcus's_barrier_eV": {"HSE06": 0.03, "DD-r²SCAN": 0.12, "HISS": 0.06, "r²SCAN": 0.0}, "emitted_light_eV": {"HSE06": 0.39, "DD-r²SCAN": 0.71, "HISS": 0.52, "r²SCAN": 0.1}, "its_width_at_0_K_eV": {"DD-r²SCAN": 0.44}, "absorbed_light_that_frees_the_carrier_eV": {"HSE06": 2.18, "DD-r²SCAN": 2.54, "HISS": 2.45, "r²SCAN": 1.73}, "doubts_on_the_cross_section": "With the coupling at S_O–v_O(+1) instead, HSE06 gives 3.7e-16 cm². An attractive centre often captures much faster through its hydrogen-like states.", "direct_multiphonon_cross_section_at_300_K_cm²": {"HSE06": 2.7e-18, "DD-r²SCAN": 2e-19, "HISS": 1.3e-18, "r²SCAN": 9e-18}, "its_range_among_the_hybrids_in_decades": 1.1, "in_HSE06": {"coupling_eV_per_u½Å": 0.0002, "coupling_taken_at": "S_O–v_O(0)", "Sommerfeld_factor_at_300_K": 10.0, "coefficient_at_300_K_cm³_per_s": 2.5e-11, "cross_section_cm²": {"150 K": 3.8e-18, "450 K": 2.3e-18}, "its_activation_energy_near_300_K_eV": -0.01}}, "hole_capture": {"reaction": "S_O–v_O(0) + h⁺ → S_O–v_O(+1)", "centre": "neutral", "energy_released_eV": {"HSE06": 4.47, "DD-r²SCAN": 4.99, "HISS": 5.13, "r²SCAN": 3.72}, "barrier_on_the_curves_eV": {"HSE06": "over 2.5", "DD-r²SCAN": "over 2.5", "HISS": "over 2.5"}, "Marcus's_barrier_eV": {"HSE06": "over 2.5", "DD-r²SCAN": "over 2.5", "HISS": "over 2.5", "r²SCAN": "over 2.5"}, "emitted_light_eV": {"HSE06": 3.54, "DD-r²SCAN": 4.04, "HISS": 4.12, "r²SCAN": 2.86}, "its_width_at_0_K_eV": {"HSE06": 0.46, "DD-r²SCAN": 0.47, "HISS": 0.47, "r²SCAN": 0.45}, "absorbed_light_that_frees_the_carrier_eV": {"HSE06": 5.33, "DD-r²SCAN": 5.87, "HISS": 6.06, "r²SCAN": 4.48}, "doubts_on_the_cross_section": "In HSE06 the capture releases over three times its relaxation energy, where one vibration gives far too little, and other routes usually take over.", "direct_multiphonon_cross_section_at_300_K_cm²": {"HSE06": "under 1e-24", "DD-r²SCAN": "under 1e-24", "HISS": "under 1e-24", "r²SCAN": "under 1e-24"}, "in_HSE06": {"coupling_eV_per_u½Å": 0.0076, "coupling_taken_at": "S_O–v_O(+1)", "Sommerfeld_factor_at_300_K": 1.0}}, "agreement_between_methods": {"the_level_lies": {"in the gap's upper half": "HSE06, DD-r²SCAN, HISS and r²SCAN"}, "the_lower_barrier_on_the_curves_is": {"the electron's": "HSE06, DD-r²SCAN, HISS and r²SCAN"}, "the_electron's_capture_is": {"inverted": "HSE06, DD-r²SCAN, HISS and r²SCAN"}, "the_hole's_capture_is": {"inverted": "HSE06, DD-r²SCAN, HISS and r²SCAN"}, "range_of_λ_among_the_hybrids_as_percent_of_its_mean": 8}, "atoms_in_HSE06": {"orbital_that_takes_the_carrier": "By Löwdin's projections at x = 0.5 and one k-point, which can make like atoms differ, it has 25% on Hf2 (mostly d), 24% on Hf1 (mostly d) and 21% on Hf3 (mostly d), and 3% on the half of the atoms that is furthest from the defect.", "bonds_and_near_distances_that_change_most_Å_from_+1_to_0": ["Hf3–Hf1 4.234 → 3.983", "Hf3–Hf2 3.555 → 3.357", "Hf1–Hf2 3.423 → 3.284", "Hf3–O9 2.073 → 2.207", "Hf1–O11 2.200 → 2.288", "Hf1–O10 2.088 → 2.164", "Hf4–S1 2.498 → 2.432", "Hf2–O12 2.080 → 2.141", "O1–Hf6 2.217 → 2.165"], "shortest_distances_between_a_vacancy's_neighbours_Å": ["Hf–Hf 3.42 → 3.28 (3.31 in the perfect crystal)", "Hf–Hf 3.56 → 3.36 (3.41 in the perfect crystal)", "Hf–Hf 4.23 → 3.98 (3.91 in the perfect crystal)"], "columns": "atom | place at x = 0, in Å from the defect's middle | move to x = 1, in Å | moments at x = 0 and 1, in μB | Bader charges likewise", "nearest_atoms": ["S1 | -0.40 0.98 -0.16 | -0.03 0.11 -0.06 | 0.07 0.00 | -1.25 -1.24", "Hf1 | -1.40 -2.09 -0.13 | 0.12 0.04 0.01 | 0.23 0.00 | 2.58 2.45", "Hf2 | 1.17 -1.67 2.10 | -0.01 0.03 -0.06 | 0.25 0.00 | 2.51 2.25", "Hf3 | 1.89 0.54 -0.59 | -0.07 -0.11 0.07 | 0.15 0.00 | 2.56 2.35", "O1 | 2.66 -0.53 1.04 | 0.10 -0.01 0.04 | 0.03 0.00 | -1.45 -1.43", "O2 | -0.57 -2.65 1.73 | 0.00 0.00 0.03 | 0.03 0.00 | -1.40 -1.38", "Hf4 | -1.43 3.26 -0.02 | -0.02 0.03 -0.01 | 0.03 0.00 | 2.69 2.67", "Hf5 | -0.90 0.88 -2.74 | 0.00 0.01 -0.01 | 0.01 0.00 | 2.72 2.71", "O3 | 0.89 -0.12 -2.39 | 0.00 0.03 -0.04 | 0.02 0.00 | -1.38 -1.38", "O4 | 0.00 -0.11 2.72 | 0.01 0.03 -0.01 | 0.00 0.00 | -1.37 -1.37", "O5 | -2.05 -0.68 -1.59 | 0.02 0.01 0.00 | 0.00 0.00 | -1.41 -1.41", "O6 | -0.13 -3.51 -0.84 | -0.02 -0.06 0.01 | 0.02 0.00 | -1.37 -1.37", "O7 | -2.38 2.10 -1.74 | -0.04 0.01 -0.02 | 0.00 0.00 | -1.41 -1.41", "O8 | -0.73 2.71 1.99 | -0.01 0.01 0.01 | 0.00 0.00 | -1.36 -1.36", "O9 | 2.68 2.06 -1.76 | -0.01 -0.01 0.01 | 0.01 0.00 | -1.39 -1.41", "O10 | -2.88 -3.19 0.84 | 0.03 0.02 0.00 | 0.01 0.00 | -1.39 -1.40", "O11 | -2.46 -3.13 -1.75 | 0.01 0.01 -0.02 | 0.00 0.00 | -1.40 -1.40", "O12 | 1.79 -3.09 3.48 | 0.01 0.00 -0.01 | 0.01 0.00 | -1.40 -1.41", "Hf6 | 3.37 0.98 2.50 | 0.00 -0.01 0.01 | 0.01 0.00 | 2.77 2.77"]}, "curves_in_HSE06": {"columns": "x | Q in u½Å | the cell's energy in eV above its own minimum, of S_O–v_O(+1) | of S_O–v_O(0). Brackets mark a point that the curve leaves out, as one charge's electrons are changing their state there or before it, and a dash one that wasn't obtained.", "points": ["-1.98 | -6.62 | 2.410 | –", "-1.44 | -4.83 | 1.396 | (2.778)", "-0.95 | -3.18 | 0.602 | (1.981)", "-0.46 | -1.54 | 0.142 | 1.179", "0.00 | 0.00 | 0.000 | 0.569", "0.25 | 0.84 | 0.041 | 0.325", "0.50 | 1.67 | 0.163 | 0.146", "0.75 | 2.51 | 0.367 | 0.037", "1.00 | 3.35 | 0.651 | 0.000", "1.49 | 4.98 | 1.439 | 0.146", "1.99 | 6.64 | 2.566 | 0.610", "2.48 | 8.30 | 4.015 | 1.412", "2.98 | 9.99 | 5.850 | 2.614"]}, "host_crystal": {"primitive_cell_Å": ["5.1136 0.0000 -0.0068", "0.0000 5.1816 0.0000", "-0.8647 0.0000 5.2237"], "supercell_matrix": [[-1, 2, -1], [1, 2, 1], [2, -1, -1]], "nearest_image_Å": 12.4, "means_over_directions_in_r²SCAN": {"optical_permittivity": 4.55, "static_permittivity": 17.6, "mean_longitudinal_optical_phonon_meV": 83}, "masses_of_one_band_and_valley_in_HSE06": {"electron": {"density_of_states": 1.6, "harmonic_mean": 1.3}, "hole": {"density_of_states": 3.1, "harmonic_mean": 2.7}}}, "notes_on_the_results": {"notes_with_values_in_HSE06_unless_they_name_another_method": ["This S_O–v_O(0) lies 0.03 eV above the lowest that was found at that charge. The level between the two charges' lowest states is at 4.44 eV from the valence band's edge."]}, "run_times": ["HSE06 relaxation and search for lower electronic states in our DFT code, 3 runs (143 atoms): 30 to 41 s each on one H100.", "HSE06 in our DFT code: both charges' relaxations, the points of both curves, and the searches for lower electronic states (143 atoms): 234 s on one H100.", "HSE06 relaxation of the perfect supercell, and band edges in the primitive cell, in our DFT code (144 atoms): 19 s on one H200.", "HSE06 electron–phonon couplings with the band edges in our DFT code (143 atoms): 170 s on one H100.", "DD-r²SCAN in our DFT code: both charges' relaxations, the points of both curves, and the searches for lower electronic states (143 atoms): 301 s on one H100.", "DD-r²SCAN relaxation of the perfect supercell, and band edges in the primitive cell, in our DFT code (144 atoms): 17 s on one H200.", "HISS in our DFT code: both charges' relaxations, the points of both curves, and the searches for lower electronic states (143 atoms): 291 s on one H100.", "HISS relaxation of the perfect supercell, and band edges in the primitive cell, in our DFT code (144 atoms): 49 s on one H200.", "r²SCAN in our DFT code: both charges' relaxations, the points of both curves, and the searches for lower electronic states (143 atoms): 1,471 s on 32 vCPUs (AMD EPYC 9755).", "r²SCAN relaxation of the perfect supercell, and band edges in the primitive cell, in our DFT code (144 atoms): 20 s on 32 vCPUs (AMD EPYC)."]}